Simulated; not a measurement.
{"formula": "K2MnIn2O6", "space_group": "C2/m", "property": "Bader charges", "method": {"name": "r²SCAN+U (U = 1.7 eV on Mn), with Bader's analysis of the density", "program": "our DFT code", "known_error": "In our tests on over 100 crystals, our DFT code's and VASP's mean charges of an element differed by 0.01 e in the median, and by about 0.3 e at most, in perchlorates, where our DFT code's match a calculation with all the electrons."}, "notes": ["A Bader charge is not an oxidation state: in a salt it's usually smaller, and in an alloy it also counts how the atoms share the space.", "Our own script averages the atoms' charges, and gives any maximum of the density on a bond between two like atoms of a non-metal or metalloid to those atoms.", "The remaining notes are on the crystal's structure and ground state.", "In our tests on oxides, the gap in r²SCAN with a U missed measured ones by 0.5 eV on average, and was about as often too wide as too narrow.", "r²SCAN+U can choose the wrong magnetic order, or give one to a crystal that really has none."], "values": {"mean_charges_e": {"K": 0.85, "Mn": 1.99, "In": 1.89, "O": -1.25}, "mean_basin_volumes_Å3": {"K": 18.7, "Mn": 7.0, "In": 12.1, "O": 14.7}}, "structure": {"cell": {"a": 5.483, "b": 9.397, "c": 6.471, "beta": 106.35}, "sites": [["K", "4g", 0, 0.1679, 0], ["Mn", "2c", 0, 0, 0.5], ["In", "4h", 0, 0.3348, 0.5], ["O", "4i", 0.2407, 0, 0.3298], ["O", "8j", 0.2065, 0.1516, 0.6712]], "relaxed_in": "r²SCAN+U (U = 1.7 eV on Mn)", "starting_structure": "a calculated one from the Alexandria database"}, "ground_state": {"method": "r²SCAN+U", "program": "our DFT code", "energy_above_hull_meV_per_atom": 25, "magnetic_order": "antiferromagnetic"}, "notes_on_the_results": {"notes": ["The basins leave out 2% of the cell, where the density is under 0.001 electrons per bohr³."]}, "run_times": {"this_property": ["Our DFT code, r²SCAN+U single point with Bader charges (22 atoms, 120 k-points, spin-polarised): 35 s on 16 vCPUs (Intel Xeon)."]}}